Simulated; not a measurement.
{"formula": "Ba2Mg2As3", "space_group": "C2/m", "property": "Seebeck coefficient against doping and temperature", "of": {"carriers": "holes"}, "method": {"name": "Boltzmann equation at a constant relaxation time, on r²SCAN's bands with spin–orbit coupling and without rVV10", "program": "The DFT code and BoltzTraP2 26.3.1", "known_error": "In our tests on 18 doped crystals with gaps under 1 eV in r²SCAN, it missed 76 measured coefficients by 24 μV/K in the median, and nine in ten by under 100. Our checks add no k-points between the lines that a note describes, so a value can occasionally be off by several times what they show, above all where many bands cross near an edge, as in a supercell."}, "notes": ["The undoped values hang on the gap, and the coefficient above all on the assumption that electrons and holes have the same relaxation time. At 300 K they hold only for a perfect crystal, since a real one's defects can outnumber so few carriers.", "Each mass is that of one parabolic band with as many holes and the same conductivity or Seebeck coefficient. Those are of the holes alone, and count the undoped crystal's own among them. The Seebeck mass is null where no such band was found.", "While one sign of carrier conducts, the coefficient depends on how the relaxation time changes with energy, and not on its length. The second set of values has scattering in proportion to the density of states, which in doped crystals missed measurements by more, nearly always falling short, and sometimes had the wrong sign.", "The highest power factor is sought among the dopings of 10¹⁷ to 10²¹ per cm³ that give the coefficient the carriers' own sign, and leave the Fermi level within 0.5 eV of the gap.", "Doping only moves the Fermi level in the static crystal's bands, which is crude at 10²¹ per cm³. Phonon drag and polarons are left out, and whether the crystal can be so doped or so heated isn't calculated."], "caution": "Some of these results are doubtful; see the notes after them.", "values": {"net_doping_per_cm3": [1e+18, 1e+19, 1e+20, 1e+21], "seebeck_coefficient_microvolt_per_K": {"300 K": [518, 321, 137, 2], "600 K": [418, 389, 196, null], "900 K": [null, 261, 225, null]}, "seebeck_coefficient_with_scattering_by_density_of_states_microvolt_per_K": {"300 K": [475, 280, 110, 4], "600 K": [408, 357, 168, null], "900 K": [null, 254, 200, null]}, "seebeck_coefficient_by_axis_microvolt_per_K": {"best conducting": {"300 K": [518, 322, 139, 8], "600 K": [440, 394, 202, 21], "900 K": [32, 280, 232, null]}, "second": {"300 K": [519, 322, 134, -34], "600 K": [393, 375, 178, null], "900 K": [null, 223, null, null]}, "third": {"300 K": [null, null, null, null], "600 K": [null, null, null, null], "900 K": [null, null, null, null]}}, "conductivity_over_relaxation_time_1e18_per_ohm_m_s": {"300 K": [0.037, 0.37, null, 17], "600 K": [0.04, null, null, null], "900 K": [0.26, null, null, null]}, "conductivity_over_relaxation_time_by_axis_1e18_per_ohm_m_s": {"best conducting": {"300 K": [0.081, 0.8, 7.4, 44], "600 K": [0.086, 0.68, 6.5, 40], "900 K": [0.56, 0.8, 5.7, 36]}, "second": {"300 K": [0.028, 0.28, 2.6, 6.4], "600 K": [0.029, 0.22, 2.1, null], "900 K": [0.19, 0.24, 1.6, null]}, "third": {"300 K": [null, null, null, null], "600 K": [null, null, null, null], "900 K": [null, null, null, null]}}, "undoped_seebeck_coefficient_microvolt_per_K": {"300 K": null, "600 K": null, "900 K": null}, "undoped_seebeck_coefficient_with_scattering_by_density_of_states_microvolt_per_K": {"300 K": null, "600 K": null, "900 K": null}, "undoped_seebeck_coefficient_by_axis_microvolt_per_K": {"best conducting": {"300 K": -27, "600 K": -22, "900 K": -13}, "second": {"300 K": -357, "600 K": -156, "900 K": null}, "third": {"300 K": null, "600 K": null, "900 K": null}}, "undoped_conductivity_over_relaxation_time_1e18_per_ohm_m_s": {"300 K": 3.6e-05, "600 K": 0.026, "900 K": 0.26}, "undoped_conductivity_over_relaxation_time_by_axis_1e18_per_ohm_m_s": {"best conducting": {"300 K": 7e-05, "600 K": 0.053, "900 K": 0.55}, "second": {"300 K": 3.1e-05, "600 K": 0.021, "900 K": 0.19}, "third": {"300 K": null, "600 K": null, "900 K": null}}, "undoped_carriers_of_each_sign_per_cm3": {"300 K": 430000000000000.0, "600 K": 3.8e+17, "900 K": 4.6e+18}, "fermi_level_below_the_valence_band_top_eV": {"300 K": [-0.09, -0.03, 0.05, 0.28], "600 K": [-0.24, -0.12, 0.01, 0.27], "900 K": [-0.28, -0.22, -0.04, 0.26]}, "conductivity_mass_in_electron_masses": {"300 K": [0.75, 0.76, null, 1.7], "600 K": [0.91, null, null, null], "900 K": [1.1, null, null, null]}, "seebeck_mass_in_electron_masses": {"300 K": [1.2, 1.2, 1.2, null], "600 K": [1.0, 1.0, 1.0, null], "900 K": [null, 0.91, 0.87, null]}, "highest_power_factor_over_relaxation_time_1e10_W_per_m_K2_s": {"300 K": null, "600 K": null, "900 K": null}, "doping_at_that_power_factor_per_cm3": {"300 K": null, "600 K": null, "900 K": null}, "seebeck_coefficient_at_that_power_factor_microvolt_per_K": {"300 K": null, "600 K": null, "900 K": null}, "gap_of_these_bands_eV": 0.6}, "structure": {"cell": {"a": 17.202, "b": 4.517, "c": 12.689, "beta": 126.27}, "sites": [["Ba", "4i", 0.113, 0, 0.4607], ["Ba", "4i", 0.2294, 0, 0.8311], ["Mg", "4i", 0.0856, 0, 0.1509], ["Mg", "4i", 0.4642, 0, 0.1825], ["As", "4i", 0.109, 0, 0.9583], ["As", "4i", 0.3507, 0, 0.7058], ["As", "4i", 0.4325, 0, 0.3802]], "relaxed_in": "r²SCAN+rVV10", "starting_structure": "a calculated one, made by putting other elements into a structure from the Materials Project or the Crystallography Open Database and relaxing it with the learned potential PET-OMat"}, "ground_state": {"method": "r²SCAN+rVV10", "program": "dft", "energy_above_hull_meV_per_atom": 8, "magnetic_order": "none"}, "notes_on_the_results": {"notes": ["The undoped crystal's own electrons and holes change the coefficient by 10 μV/K or more up to 10¹⁸ per cm³ at 600 K and up to 10¹⁹ at 900 K, and the second set's often at heavier doping and lower temperature too. Those values hang on the gap, and on giving electrons and holes the same relaxation time. r²SCAN usually makes a gap too narrow.", "The bands have a gap of 0.60 eV, against a gap of 0.60 eV without spin–orbit coupling.", "Within 0.3 eV of their top, the valence bands have maxima at the zone-boundary point k = (1, 0, 0) (one valley). Here k is in the reciprocal axes of the conventional cell. Valleys with a barrier of under 15 meV between them count as one. Where two bands cross, the interpolation can make the crossing look like a valley.", "The sums count the calculated bands' states within 1.2 eV of the band edges, with BoltzTraP2's limit on the Fermi function's argument (fd._FD_XMAX) set to 60. For the second set, our script finds the mean squared velocity at each energy in bins of 0.005 meV, on up to eight randomly shifted k-meshes.", "BoltzTraP2 interpolated the bands from 1,550 k-points that symmetry leaves distinct, and misses further points near the edges by about 1 meV. The crystal's lattice planes lie up to 10.2 Å apart, so each k-point near a band edge was put on a line of 16 across the zone, at right angles to those planes. As a check, the sums were repeated with lines of half as many, and with a Fourier series that is smoother from one line to the next, each time with other random shifts. That changes the given tables of Seebeck coefficients and conductivities by 5% or less, with a coefficient's size taken as at least 86 μV/K and at most 500. Any that it changes by over 5%, or doesn't give, is null, as is an axis's coefficient wherever its conductivity is. So is any mass or power factor that rests on one, or itself changes by over 10%, or whose best doping isn't settled. A Seebeck mass is also null where the coefficient is under 10 μV/K in size.", "The values without an axis are for grains of all orientations side by side. In so low a symmetry the axes are the conductivity's principal ones, which are found anew at each doping and temperature. It can conduct under 5% as well along the third as it does at best, so the coefficient there is of little use, and a few carriers of the other sign can set it.", "The remaining notes are on the crystal's structure and ground state.", "At its size, the gap in r²SCAN+rVV10 is typically 20 to 40% too narrow, by our tests, and can be under half the real one."]}, "run_times": {"this_property": ["r²SCAN single point (14 atoms, 30 k-points): 13 s on 4 vCPUs (AMD EPYC).", "r²SCAN single point (14 atoms, 108 k-points): 9 s on 16 vCPUs (AMD EPYC).", "r²SCAN single point with band energies, 3 runs (14 atoms, 81 k-points): from 12 s (bands at 47 k-points) to 17 s (bands at 115 k-points) on 16 vCPUs (AMD EPYC), summing to 43 s.", "r²SCAN+SOC single point with band energies, 3 runs (14 atoms, 54 k-points): from 34 s (bands at 35 k-points) to 64 s (bands at 129 k-points) on 16 vCPUs, summing to 2.3 min.", "r²SCAN+SOC single point with band energies, 6 runs (14 atoms, 54 k-points, bands at 224 k-points): 4.0 to 8.2 min each on 16 vCPUs (Intel Xeon), summing to 31 min.", "BoltzTraP2, band interpolation and Boltzmann transport, 3 runs (14 atoms, 9 bands): from 9 s (782 irreducible k-points) to 18 s (1,550 irreducible k-points) on 4 vCPUs (AMD EPYC), summing to 44 s.", "BoltzTraP2, band interpolation and search for valleys (14 atoms, 9 bands, 212 irreducible k-points): 2 s on 4 vCPUs (Intel Xeon).", "Together these used 9.1 vCPU-hours."]}}